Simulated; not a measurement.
{"formula": "CsH2PO4", "space_group": "P2_1", "property": "elastic stiffness", "method": {"name": "r²SCAN, from the stresses under strains of about 1% with the atoms relaxed, at 0 K", "program": "dft", "known_error": "In our tests of r²SCAN on semiconductors and insulators without moments, the bulk modulus was typically 6% from the measured one (167 crystals), and the shear modulus 4%, mostly too high (57)."}, "notes": ["The constants are the independent ones, in Voigt's notation, with x along a and y in the plane of a and b.", "The first three moduli are a polycrystal's, as Hill's means of Reuss's and Voigt's bounds, and they give the sound speeds and the Debye temperature. The hydrostatic bulk modulus is a single crystal's, in the limit of zero pressure. The minimum conductivity is Cahill's estimate of what vibrations alone would carry in the same solid fully disordered, at high temperature, and isn't the crystal's.", "An elastically stable crystal can still have unstable vibrations.", "The remaining notes are on the crystal's structure and ground state.", "The gap in r²SCAN is typically 20 to 30% too narrow, by our tests."], "caution": "Some of these results are doubtful; see the notes after them.", "values": {"bulk_modulus_GPa": 22.9, "shear_modulus_GPa": 10.4, "young_modulus_GPa": 27.1, "poisson_ratio": 0.3, "elastically_stable": true, "elastic_constants_GPa": {"C11": 82.2, "C12": 12.6, "C13": 9.7, "C22": 33.2, "C23": 14.2, "C33": 34.4, "C44": 9.9, "C55": 5.1, "C66": 9.1, "C15": 3.9, "C25": 0.1, "C35": 3.6, "C46": -2.0}, "density_g_per_cm3": 3.25, "hydrostatic_bulk_modulus_GPa": 21.0, "bulk_modulus_bounds_GPa": [21.0, 24.8], "shear_modulus_bounds_GPa": [8.4, 12.4], "universal_anisotropy_index": 2.5, "bulk_over_shear_modulus": 2.2, "young_moduli_along_x_y_z_GPa": [74.4, 25.8, 25.8], "linear_compressibilities_along_x_y_z_per_TPa": [7.89, 17.9, 21.7], "longitudinal_sound_speed_km_per_s": 3.36, "transverse_sound_speed_km_per_s": 1.79, "mean_sound_speed_km_per_s": 2.0, "debye_temperature_K": 243, "minimum_lattice_thermal_conductivity_W_per_m_K": 0.64}, "measured": ["Measured on CsH2PO4 (monoclinic, P21/m): density 3.2 g/cm³.", "Measured on CsH2PO4 (P21/m): density 3.304 g/cm³ (298 K)."], "structure": {"cell": {"a": 4.917, "b": 6.312, "c": 7.988, "beta": 108.83}, "sites": [["Cs", "2a", 0.0235, 0, 0.2648], ["H", "2a", 0.1771, 0.4931, 0.3542], ["H", "2a", 0.5146, 0.2337, -0.0284], ["P", "2a", 0.4719, 0.9871, 0.7622], ["O", "2a", 0.1515, 0.9944, 0.6761], ["O", "2a", 0.3923, 0.4956, 0.392], ["O", "2a", 0.4135, 0.2964, 0.1211], ["O", "2a", 0.413, 0.6988, 0.1323]], "relaxed_in": "r²SCAN", "starting_structure": "a measured one, of the deuterated compound, from the Crystallography Open Database"}, "ground_state": {"method": "r²SCAN", "program": "dft", "energy_above_hull_meV_per_atom": 0, "magnetic_order": "none"}, "notes_on_the_results": {"notes": ["The crystal is so anisotropic that its polycrystal's shear modulus, and what follows from that, is only a rough guide."]}, "run_times": {"this_property": ["r²SCAN relaxation in a fixed cell for the elastic constants, 9 runs (16 atoms, 72 k-points): from 15 s (4 steps) to 41 s (7 steps) on 16 vCPUs, summing to 3.3 min."]}}